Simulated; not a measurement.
{"formula": "Te2SeO7", "space_group": "Pmn2_1", "property": "refractive index and optical absorption", "method": {"name": "r²SCAN+rVV10 by independent particles, moved to HSE06's gap, without excitons, local fields, phonons or spin–orbit coupling", "program": "dft", "known_error": "In our tests on 54 crystals with direct gaps over 1.2 eV, it missed the refractive index measured below the gap by 3% on average, while Abbe numbers were about a quarter too high, and absorption near the edge was often only half the measured."}, "notes": ["Local fields would lower the index and the absorption most for light polarised perpendicular to its layers. In our tests on four layered semiconductors, that index less the one within the layers was 0.2 to 0.6 too high, so a large birefringence may be half the real one, and a small one many times too small or of the wrong sign. If p, d or f levels of Te form a band edge, spin–orbit coupling mixes them, which can shrink the spread between polarisations.", "Coordinates of k are in the reciprocal axes of the conventional cell.", "The remaining notes are on the crystal's structure and ground state.", "The gap in r²SCAN+rVV10 is typically 20 to 30% too narrow, by our tests."], "caution": "Some of these results are doubtful; see the notes after them.", "values": {"refractive_index_at_long_wavelengths": 2.0, "electronic_permittivity": 4.01, "refractive_index_at_589_nm": 2.06, "refractive_index_at_589_nm_by_polarisation": {"along a": 2.04, "along b": 2.09, "along c": 2.03}, "birefringence_at_long_wavelengths": 0.056, "birefringence_at_589_nm": 0.059, "abbe_number": 26, "onset_of_direct_absorption_at_1_per_μm_eV": 4.72, "onset_above_band_gap_eV": 0.17, "onset_of_direct_absorption_at_10_per_μm_eV": 4.97, "direct_absorption_at_589_nm_per_μm": 0, "efficiency_of_an_ideal_solar_cell_0.5_μm_thick_by_direct_absorption_percent": 0.0}, "structure": {"cell": {"a": 8.576, "b": 7.372, "c": 4.768}, "sites": [["Te", "4b", 0.2062, 0.1709, 0], ["Se", "2a", 0, 0.4594, 0.4315], ["O", "2a", 0, 0.103, 0.1293], ["O", "2a", 0, 0.3027, 0.6792], ["O", "2a", 0, 0.6649, 0.5562], ["O", "4b", 0.1588, 0.431, 0.2363], ["O", "4b", 0.2146, 0.9166, 0.8469]], "relaxed_in": "r²SCAN+rVV10", "starting_structure": "a calculated one from the Open Quantum Materials Database"}, "ground_state": {"method": "r²SCAN+rVV10", "program": "dft", "energy_above_hull_meV_per_atom": 37, "magnetic_order": "none"}, "notes_on_the_results": {"notes": ["Every transition is moved up by 0.92 eV, which makes the least direct gap 4.71 eV, as in HSE06. The band gap in HSE06 is 4.55 eV, and without phonons nothing is absorbed between the two.", "The transition across r²SCAN+rVV10's least direct gap, at the zone-boundary point k = (0, 0.5, 0), is allowed: its Kane energy 2|p|²/m is 1.19 eV, as a mean over polarisations (3.6 along a, 0.00 along b and 0.00 along c).", "Some polarisation reaches 1 per μm at 4.71 eV, and at 4.94 eV all of them do, a spread of 0.23 eV. By axis, it is first reached at 4.71 eV along a, 4.94 eV along b and 4.81 eV along c.", "Up to 12 eV, the mean ε₂, smoothed, has peaks of 5.2 at 6.3 eV, 6.4 at 7.0 eV and 3.5 at 10.5 eV.", "Spin–orbit coupling, which is left out, narrows the least direct gap by 0.09 eV, and may move the onsets by as much.", "The onsets share the error of HSE06's gap. In our tests on crystals other than halides to which it gave 4 to 6 eV, HSE06 missed 14 measured band gaps by 0.4 eV on average, nearly always too narrow, and 28 edges of absorption by as much, either way."]}, "run_times": {"this_property": ["HSE06 single point with band energies (20 atoms, 24 k-points, bands at 4 k-points): 94 s on 16 vCPUs (AMD EPYC).", "r²SCAN+rVV10 single point with independent-particle optics, 2 runs (20 atoms, 60 k-points): 46 s (1 k-point for the optics, 36 empty bands) and 6.4 min (64 empty bands) on 4 vCPUs (AMD EPYC).", "Together these used 54 vCPU-minutes."]}}